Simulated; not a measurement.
{"formula": "C26H38N6Ni", "space_group": "C2/m", "property": "electric field gradients and quadrupole couplings", "method": {"name": "r²SCAN+rVV10", "program": "our DFT code", "known_error": "In our tests on 74 crystals, 83 quadrupole couplings of various elements lay typically 10% from the measured ones, and within 25% four times in five, though small ones can be far off."}, "notes": ["The gradients are for atoms at rest. Vzz is the tensor's principal value of largest size. A coupling is the size of eQVzz/h, for the isotope's tabulated quadrupole moment Q (Stone, IAEA, INDC(NDS)-0833, 2021). A site's number counts its element's sites in the structure's order.", "The gradient at Ni is less sure than the known error says. In our repeats of gradients over 0.3 × 10²¹ V/m² that passed our other checks, our DFT code's and VASP's sizes differed by over a quarter at 17 of 48 sites of Ni and 12 of 44 of Ir, against 4% of all others.", "Our tests had no ²H, and no ¹⁴N in a molecule. Where water or a CH₃, NH₃ or NH₄ group turns, a measured coupling is an average, and can be far smaller.", "The remaining notes are on the crystal's structure and ground state.", "In a crystal of molecules, the gap in r²SCAN+rVV10 was typically 35 to 45% narrower than by G₀W₀ in our tests."], "values": {"sites": {"N1": {"Vzz_1e21_V_per_m2": -7.71, "asymmetry": 0.29, "Vzz_axis": "towards a neighbouring C", "isotope": "14N", "quadrupole_coupling_size_MHz": 3.81, "highest_NQR_line_MHz": 3.13}, "N2": {"Vzz_1e21_V_per_m2": -5.02, "asymmetry": 0.18, "Vzz_axis": "at 88° to its shortest bond (to C)", "isotope": "14N", "quadrupole_coupling_size_MHz": 2.48, "highest_NQR_line_MHz": 1.97}, "H1": {"Vzz_1e21_V_per_m2": 2.91, "asymmetry": 0.06, "isotope": "2H", "quadrupole_coupling_size_MHz": 0.201, "highest_NQR_line_MHz": 0.154}, "H2": {"Vzz_1e21_V_per_m2": 2.68, "asymmetry": 0.06, "isotope": "2H", "quadrupole_coupling_size_MHz": 0.185, "highest_NQR_line_MHz": 0.142}, "H3": {"Vzz_1e21_V_per_m2": 2.84, "asymmetry": 0.07, "isotope": "2H", "quadrupole_coupling_size_MHz": 0.196, "highest_NQR_line_MHz": 0.15}, "H4": {"Vzz_1e21_V_per_m2": 2.77, "asymmetry": 0.03, "isotope": "2H", "quadrupole_coupling_size_MHz": 0.191, "highest_NQR_line_MHz": 0.145}, "H5": {"Vzz_1e21_V_per_m2": 2.76, "asymmetry": 0.03, "isotope": "2H", "quadrupole_coupling_size_MHz": 0.191, "highest_NQR_line_MHz": 0.145}, "H6": {"Vzz_1e21_V_per_m2": 2.87, "asymmetry": 0.12, "isotope": "2H", "quadrupole_coupling_size_MHz": 0.199, "highest_NQR_line_MHz": 0.155}, "H7": {"Vzz_1e21_V_per_m2": 2.81, "asymmetry": 0.03, "isotope": "2H", "quadrupole_coupling_size_MHz": 0.194, "highest_NQR_line_MHz": 0.147}, "H8": {"Vzz_1e21_V_per_m2": 2.64, "asymmetry": 0.06, "isotope": "2H", "quadrupole_coupling_size_MHz": 0.183, "highest_NQR_line_MHz": 0.14}, "H9": {"Vzz_1e21_V_per_m2": 2.82, "asymmetry": 0.03, "isotope": "2H", "quadrupole_coupling_size_MHz": 0.195, "highest_NQR_line_MHz": 0.148}, "H10": {"Vzz_1e21_V_per_m2": 2.81, "asymmetry": 0.04, "isotope": "2H", "quadrupole_coupling_size_MHz": 0.194, "highest_NQR_line_MHz": 0.147}, "H11": {"Vzz_1e21_V_per_m2": 2.78, "asymmetry": 0.04, "isotope": "2H", "quadrupole_coupling_size_MHz": 0.192, "highest_NQR_line_MHz": 0.146}, "Ni": {"Vzz_1e21_V_per_m2": -2.44, "asymmetry": 0.46, "isotope": "61Ni", "quadrupole_coupling_size_MHz": 9.57, "highest_NQR_line_MHz": 4.95}, "C1": {"Vzz_1e21_V_per_m2": -3.66, "asymmetry": 0.36}, "C2": {"Vzz_1e21_V_per_m2": -5.62, "asymmetry": 0.05}, "C3": {"Vzz_1e21_V_per_m2": 2.89, "asymmetry": 0.23}, "C4": {"Vzz_1e21_V_per_m2": 3.24, "asymmetry": 0.05}, "C5": {"Vzz_1e21_V_per_m2": 3.02, "asymmetry": 0.15}, "C6": {"Vzz_1e21_V_per_m2": -2.46, "asymmetry": 0.5}, "C7": {"Vzz_1e21_V_per_m2": 0.71, "asymmetry": 0.25}, "C8": {"Vzz_1e21_V_per_m2": 3.42, "asymmetry": 0.18}, "C9": {"Vzz_1e21_V_per_m2": 0.84, "asymmetry": 0.07}}}, "structure": {"cell": {"a": 10.996, "b": 12.707, "c": 9.148, "beta": 98.69}, "sites": [["N", "4i", 0.2359, 0, 0.8727], ["N", "8j", 0.0718, 0.2132, 0.0935], ["H", "4i", 0.2765, 0, 0.4107], ["H", "4i", 0.3516, 0, 0.6791], ["H", "4i", 0.4233, 0, 0.2306], ["H", "8j", 0.0063, 0.1234, 0.3351], ["H", "8j", 0.0612, 0.2521, 0.384], ["H", "8j", 0.0949, 0.3817, 0.1174], ["H", "8j", 0.1488, 0.1414, 0.4529], ["H", "8j", 0.1797, 0.0955, 0.1936], ["H", "8j", 0.1645, 0.2924, 0.6606], ["H", "8j", 0.1838, 0.2541, 0.8487], ["H", "8j", 0.2516, 0.3227, 0.281], ["Ni", "2a", 0, 0, 0], ["C", "4g", 0, 0.1486, 0], ["C", "4i", 0.144, 0, 0.9219], ["C", "4i", 0.3746, 0, 0.4497], ["C", "4i", 0.4168, 0, 0.6011], ["C", "4i", 0.4572, 0, 0.3485], ["C", "8j", 0.0451, 0.3175, 0.0593], ["C", "8j", 0.0886, 0.1726, 0.3569], ["C", "8j", 0.1559, 0.1756, 0.2232], ["C", "8j", 0.2286, 0.2577, 0.7503]], "relaxed_in": "r²SCAN+rVV10", "starting_structure": "a measured one from the Crystallography Open Database"}, "ground_state": {"method": "r²SCAN+rVV10", "program": "our DFT code", "energy_above_hull_meV_per_atom": 139, "magnetic_order": "none"}, "notes_on_the_results": {"notes": ["By Löwdin's projections, N1's p orbital along the axis of Vzz holds 1.49 electrons, and the two across it 1.17 each on average; N2's p orbital along the axis of Vzz holds 1.47 electrons, and the two across it 1.19 each on average. These counts move charge from anions to cations, so they compare only between sites with like neighbours, and to about 0.03 electron. In our tests such counts followed large changes of a gradient, but not always those of about 10%.", "The remaining notes are on the crystal's structure and ground state.", "Its volume ends 9% smaller than in the measured structure from which it began. The calculation leaves out thermal and zero-point expansion."]}, "run_times": {"this_property": ["Our DFT code, r²SCAN+rVV10 single point with electric field gradients (71 atoms, 60 k-points): 30 s on 16 vCPUs (Intel Xeon).", "Our DFT code, r²SCAN+rVV10 single point (71 atoms, 60 k-points): 47 s on 16 vCPUs (Intel Xeon).", "Together these used 21 vCPU-minutes."]}}